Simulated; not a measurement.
{"formula": "ScSe2", "space_group": "C2/m", "property": "Seebeck coefficient against doping and temperature", "of": {"carriers": "holes"}, "method": {"name": "Boltzmann equation at a constant relaxation time, on r²SCAN's bands with spin–orbit coupling", "program": "The DFT code and BoltzTraP2 26.3.1", "known_error": "In our only tests with gaps over 1 eV in r²SCAN, on three oxides and TiCoSb, whose gaps reach 2.2 eV, it fell short of all 14 measured coefficients, typically by a third."}, "notes": ["BoltzTraP2 interpolated the bands from 615 k-points that symmetry leaves distinct, and misses further points near the edges by about 1 meV.", "Each mass is that of one parabolic band with as many holes and the same conductivity or Seebeck coefficient.", "The values without an axis are for grains of all orientations side by side. In so low a symmetry the axes are the conductivity's principal ones, which are found anew at each doping and temperature.", "While one sign of carrier conducts, the coefficient depends on how the relaxation time changes with energy, and not on its length. The second set of values has scattering in proportion to the density of states, which in doped crystals missed measurements by more, nearly always falling short, and sometimes had the wrong sign.", "Doping only moves the Fermi level in the static crystal's bands, which is crude at 10²¹ per cm³. Phonon drag and polarons are left out, and whether the crystal can be so doped or so heated isn't calculated.", "The remaining notes are on the crystal's structure and ground state.", "The gap in r²SCAN is typically 20 to 30% too narrow, by our tests."], "caution": "Some of these results are doubtful; see the notes after them.", "structure": {"cell": {"a": 9.176, "b": 4.151, "c": 7.324, "beta": 95.02}, "sites": [["Sc", "4i", 0.1823, 0, 0.2171], ["Se", "4i", 0.1299, 0, 0.8503], ["Se", "4i", 0.3815, 0, 0.548]], "relaxed_in": "r²SCAN", "starting_structure": "a calculated one from the Alexandria database"}, "values": {"net_doping_per_cm3": [1e+18, 1e+19, 1e+20, 1e+21], "seebeck_coefficient_microvolt_per_K": {"300 K": [610, 412, 220, 84], "600 K": [708, 510, 315, 140], "900 K": [744, 563, 366, 178]}, "seebeck_coefficient_with_scattering_by_density_of_states_microvolt_per_K": {"300 K": [564, 366, 172, 40], "600 K": [649, 451, 256, 94], "900 K": [669, 507, 311, 132]}, "seebeck_coefficient_by_axis_microvolt_per_K": {"best conducting": {"300 K": [596, 398, 205, 76], "600 K": [693, 495, 300, 132], "900 K": [733, 550, 354, 168]}, "second": {"300 K": [629, 431, 237, 88], "600 K": [720, 522, 325, 143], "900 K": [753, 568, 371, 180]}, "third": {"300 K": [646, 448, 255, 98], "600 K": [739, 540, 343, 156], "900 K": [762, 588, 390, 199]}}, "conductivity_over_relaxation_time_1e18_per_ohm_m_s": {"300 K": [0.026, 0.26, 2.6, 21], "600 K": [0.023, 0.23, 2.2, 20], "900 K": [0.02, 0.2, 2.0, 18]}, "conductivity_over_relaxation_time_by_axis_1e18_per_ohm_m_s": {"best conducting": {"300 K": [0.05, 0.5, 4.7, 33], "600 K": [0.038, 0.38, 3.7, 30], "900 K": [0.032, 0.31, 3.1, 27]}, "second": {"300 K": [0.019, 0.19, 1.9, 18], "600 K": [0.018, 0.18, 1.8, 17], "900 K": [0.017, 0.17, 1.6, 16]}, "third": {"300 K": [0.011, 0.11, 1.1, 13], "600 K": [0.012, 0.12, 1.2, 12], "900 K": [0.012, 0.12, 1.2, 12]}}, "undoped_seebeck_coefficient_microvolt_per_K": {"900 K": -176}, "undoped_seebeck_coefficient_with_scattering_by_density_of_states_microvolt_per_K": {"900 K": -478}, "undoped_seebeck_coefficient_by_axis_microvolt_per_K": {"best conducting": {"900 K": -300}, "second": {"900 K": -65}, "third": {"900 K": 26}}, "undoped_conductivity_over_relaxation_time_1e18_per_ohm_m_s": {"900 K": 0.0038}, "undoped_conductivity_over_relaxation_time_by_axis_1e18_per_ohm_m_s": {"best conducting": {"900 K": 0.0064}, "second": {"900 K": 0.0028}, "third": {"900 K": 0.0024}}, "undoped_carriers_of_each_sign_per_cm3": {"900 K": 7.5e+16}, "fermi_level_below_the_valence_band_top_eV": {"300 K": [-0.12, -0.06, 0.0, 0.12], "600 K": [-0.3, -0.18, -0.06, 0.1], "900 K": [-0.51, -0.33, -0.15, 0.06]}, "conductivity_mass_in_electron_masses": {"300 K": [1.1, 1.1, 1.1, 1.3], "600 K": [1.2, 1.2, 1.3, 1.4], "900 K": [1.4, 1.4, 1.4, 1.5]}, "seebeck_mass_in_electron_masses": {"300 K": [2.5, 2.5, 2.5, 2.9], "600 K": [2.6, 2.6, 2.7, 2.8], "900 K": [2.6, 2.7, 2.7, 2.6]}, "highest_power_factor_over_relaxation_time_1e10_W_per_m_K2_s": {"300 K": 15, "600 K": 39, "900 K": 58}, "doping_at_that_power_factor_per_cm3": {"300 K": 7e+20, "600 K": 9e+20, "900 K": 1e+21}, "seebeck_coefficient_at_that_power_factor_microvolt_per_K": {"300 K": 97, "600 K": 150, "900 K": 178}, "with_a_coefficient_of_at_least_100_microvolt_per_K": {"highest_power_factor_over_relaxation_time_1e10_W_per_m_K2_s": {"300 K": 15}, "doping_at_that_power_factor_per_cm3": {"300 K": 7e+20}, "seebeck_coefficient_at_that_power_factor_microvolt_per_K": {"300 K": 102}}, "gap_of_these_bands_eV": 1.35}, "ground_state": {"method": "r²SCAN", "program": "dft", "energy_above_hull_meV_per_atom": 98, "magnetic_order": "none"}, "notes_on_the_results": {"notes": ["The undoped crystal's own electrons and holes change the coefficient by 10 μV/K or more up to 10¹⁸ per cm³ at 900 K, and the second set's often at heavier doping and lower temperature too. Those values hang on the gap, and on giving electrons and holes the same relaxation time. r²SCAN usually makes a gap too narrow. HSE06 gives these bands a gap of 1.90 eV.", "The bands have a gap of 1.35 eV, against a gap of 1.38 eV without spin–orbit coupling.", "Within 0.3 eV of their top, the valence bands have maxima at the zone-boundary point k = (1, 0, −0.5) (one valley), at Γ (one valley, 0.09 eV lower) and at the zone-boundary point k = (1, 0, −0.5) (one valley, 0.20 eV lower). Here k is in the reciprocal axes of the conventional cell. Valleys with a barrier of under 15 meV between them count as one.", "The undoped values hang on the gap, and the coefficient above all on the assumption that electrons and holes have the same relaxation time. At 900 K they hold only for a perfect crystal, since a real one's defects can outnumber so few carriers. At 300 and 600 K the gap is too wide for the sums to give them.", "The highest power factor is sought among the dopings of 10¹⁷ to 10²¹ per cm³ that give the coefficient the carriers' own sign, and leave the Fermi level within 0.5 eV of the gap. At 900 K it is still rising at one of those limits. At 300 K its coefficient is under 100 μV/K in size, so the carriers' own conduction of heat would leave a poor thermoelectric.", "The remaining notes are on the crystal's structure and ground state.", "Another structure of this formula, one from Alexandria in space group C2/m too but with its atoms arranged differently, lies 40 meV per atom below the crystal."]}, "run_times": {"this_property": ["r²SCAN+SOC single point with band energies, 3 runs (6 atoms, 72 k-points): from 17 s (bands at 85 k-points) to 49 s (bands at 300 k-points) on 16 vCPUs (Intel Xeon), summing to 1.8 min.", "BoltzTraP2, band interpolation and Boltzmann transport (6 atoms, 8 bands, 615 irreducible k-points): 8 s on 4 vCPUs (AMD EPYC).", "BoltzTraP2, band interpolation and search for valleys (6 atoms, 8 bands, 615 irreducible k-points): 6 s on 4 vCPUs (AMD EPYC).", "Together these used 30 vCPU-minutes."]}}